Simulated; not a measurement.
{"formula": "RhIr3ZnB3", "space_group": "Pmmm", "property": "orbital make-up of the electronic states", "method": {"name": "r²SCAN, with Löwdin's projections of the states", "program": "our DFT code", "known_error": "In our tests on 61 crystals, our DFT code and VASP agreed within 0.05 eV on a centre and 1 point on a share nine times in ten, but another choice of orbitals often changes a share by 10 to 60% of itself, and typically moves a centre by 0.1 eV, or by 0.3 for an early metal's d and 0.7 for a metal's p."}, "notes": ["Our DFT code projects the states on free atoms' orbitals, made orthogonal by Löwdin's method, and our own script averages over energy, so counts and shares are approximate.", "A shell's centre is the mean energy of the middle 80% of its filled states, over all its element's atoms, and its marks are the means around their 10% and 90% points. Its count includes its share of the bonds, so a formally empty shell has one too.", "In our tests against measurement (in arXiv:1505.05245 and arXiv:2007.11150), r²SCAN put the d states of Zn and Cd 1.6 to 3.2 eV too high.", "Energies are from the Fermi level, and states are counted down to −12 eV, or −17 for Zn 3d and B 2p. A shell may have gaps between its marks, so its centre is a mean and needn't be a level. Weight in a distant band can pull a mark far out, and the centre too.", "Densities of states are of both spins, and are converged to about 5%, except beside narrow peaks and in dips. Those at the Fermi level are averaged over about 0.1 eV, so beside a steep edge they take in its tail.", "The rest of the states lies in shells that aren't named, such as most elements' outer s, or in no orbital, as between the atoms. Most metals' empty p shells aren't projected on, so their neighbours' counts and shares take in part of that weight.", "These states are calculated without spin–orbit coupling, which would split Ir 5d."], "structure": {"cell": {"a": 2.793, "b": 2.831, "c": 23.05}, "sites": [["Rh", "2q", 0, 0, 0.42], ["Ir", "2r", 0, 0.5, 0.3104], ["Ir", "2s", 0.5, 0, 0.0848], ["Ir", "2t", 0.5, 0.5, 0.1986], ["Zn", "1e", 0, 0.5, 0], ["Zn", "1h", 0.5, 0.5, 0.5], ["B", "2q", 0, 0, 0.2423], ["B", "2r", 0, 0.5, 0.1228], ["B", "2t", 0.5, 0.5, 0.3795]], "relaxed_in": "r²SCAN", "starting_structure": "a calculated one, made by putting other elements into a structure from the Materials Project or the Crystallography Open Database and relaxing it with the learned potential PET-OMat"}, "values": {"filled_shells": {"Rh 4d": {"electrons_per_atom": 8.3, "centre_eV": -3.39, "lower_mark_eV": -6.7, "upper_mark_eV": -1.1}, "Ir 5d": {"electrons_per_atom": 7.9, "centre_eV": -3.96, "lower_mark_eV": -7.7, "upper_mark_eV": -1.1}, "Zn 3d": {"electrons_per_atom": 10.0, "centre_eV": -7.52, "lower_mark_eV": -8.0, "upper_mark_eV": -6.7}, "B 2p": {"electrons_per_atom": 2.4, "centre_eV": -5.28, "lower_mark_eV": -8.7, "upper_mark_eV": -1.9}}, "states_at_the_fermi_level_per_eV_per_atom": 0.29, "mean_states_per_eV_per_atom_in_ranges_from_the_fermi_level": {"−1.5 to 0 eV": 0.5, "−0.3 to 0 eV": 0.31, "0 to 0.3 eV": 0.27, "0 to 1.5 eV": 0.27}, "shares_at_the_fermi_level_percent": {"Ir 5d": 51, "Rh 4d": 20, "B 2p": 15, "the rest": 13}, "states_at_the_fermi_level_per_eV_per_atom_of_its_element": {"Rh 4d": 0.46, "Ir 5d": 0.39, "Zn 3d": 0.01, "B 2p": 0.12}}, "ground_state": {"method": "r²SCAN", "program": "our DFT code", "energy_above_hull_meV_per_atom": 11, "magnetic_order": "none"}, "notes_on_the_results": {"notes": ["Within 1.5 eV of the Fermi level the density of states, per eV and atom and averaged over about 0.1 eV, is highest (0.71) at the lower end of that range. Within 1.5 eV of the Fermi level it is lowest (0.19) at +0.70 eV."]}, "run_times": {"this_property": ["Our DFT code, r²SCAN single point with density of states (16 atoms, 507 k-points, 1,587-point k-mesh for the density of states): 2.3 min on 16 vCPUs (Intel Xeon)."]}}